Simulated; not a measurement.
{"formula": "Au8Al", "space_group": "I4/mmm", "property": "Mössbauer parameters", "of": {"nucleus": "197Au"}, "method": {"name": "r²SCAN", "program": "dft", "known_error": "Those of linear gold(I) were 11 to 38% too small, and those of square-planar gold(III) up to 1.9 mm/s off, most of all where the measured one is near zero."}, "notes": ["Spin–orbit coupling is left out, which can move the gradients at and beside Au. In our tests it moved some heavy elements' by next to nothing, and Bi's in Bi₂Se₃ by over half."], "caution": "The crystal's structure or ground state is in some doubt; see the notes after the results.", "structure": {"cell": {"a": 8.749, "c": 4.047}, "sites": [["Au", "8h", 0.3389, 0.3389, 0], ["Au", "8i", 0.3288, 0, 0], ["Al", "2a", 0, 0, 0]], "relaxed_in": "r²SCAN", "starting_structure": "a calculated one from the Alexandria database"}, "values": {"sites": {"Au1": {"isomer_shift_mm_per_s": null, "quadrupole_splitting_mm_per_s": -0.82, "Vzz_1e21_V_per_m2": -7.7, "asymmetry": 0.03, "Vzz_axis": "at right angles to c"}, "Au2": {"isomer_shift_mm_per_s": null, "quadrupole_splitting_mm_per_s": 0.51, "Vzz_1e21_V_per_m2": 4.44, "asymmetry": 0.7, "Vzz_axis": "at right angles to c (along its bonds to Al and Au)"}}}, "ground_state": {"method": "r²SCAN", "program": "dft", "energy_above_hull_meV_per_atom": 28, "magnetic_order": "none"}, "notes_on_the_results": {"notes": ["The parameters are for atoms at rest. Velocities are for the γ ray of 77.3 keV. The splitting has the sign of eQVzz, for the ground level's tabulated quadrupole moment Q of +547 mb (Stone, IAEA, INDC(NDS)-0833, 2021). A site's number counts its element's sites in the structure's order.", "At Au1 the isomer shift comes out as −0.08 mm/s.", "At Au2 the isomer shift comes out as −0.49 mm/s.", "By Löwdin's projections in the DFT code, Au1's d orbitals hold 9.73 electrons, and dxy + dx²−y² − (dxz + dyz)/2 − dz² is −0.02, with z along the axis of Vzz; Au2's d orbitals hold 9.75 electrons, and dxy + dx²−y² − (dxz + dyz)/2 − dz² is +0.02, with z along the axis of Vzz. These counts move charge from anions to cations, so they compare only between sites with like neighbours, and to about 0.03 electron. A positive imbalance makes Vzz more positive, but uneven p orbitals, which aren't counted, often outweigh it.", "The isomer shift is against a source in Pt, from the density at the nucleus by a straight line that is fitted to the measured shifts of 12 sites. It misses those by nearly a fifth of their range, so the shift isn't given as a value.", "The remaining notes are on the crystal's structure and ground state.", "The crystal's relaxation moved far from the starting structure."]}, "run_times": {"this_property": ["r²SCAN single point with electric field gradients (9 atoms, 2,560 k-points): 90 s on 4 vCPUs (Intel Xeon).", "r²SCAN single point with electric field gradients on a coarser k-mesh as a check (9 atoms, 1,296 k-points): 41 s on 4 vCPUs (Intel Xeon).", "r²SCAN single point (9 atoms, 648 k-points): 27 s on 4 vCPUs (AMD EPYC).", "Together these used 11 vCPU-minutes."]}}